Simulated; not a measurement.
{"formula": "Ba5Ta4O15", "space_group": "P-3m1", "property": "surface energy and band edges", "of": {"face": "(0 1 -1 1)", "terminations": ["BaO, with Ba at 0.56 Å beneath it as cut", "Ba, with O at 0.12 Å beneath it as cut"]}, "method": {"name": "r²SCAN on a slab, with HSE06 for the band edges that are marked so", "program": "dft", "known_error": "In our tests on ten faces, ionisation energies were on average 0.4 eV off in HSE06 and 0.8 in r²SCAN, and up to 1.1 and 1.7 too low (MgO), and seven faces' affinities 0.3 and 0.4 eV off on average, and up to 0.9 and 1.2; the surface energy is untested."}, "notes": ["The band edges are the crystal's own, and leave out the face's states in the gap, which either side may hold.", "The cut breaks 26.8 Ba–O (2.68 to 3.01 Å) and 4.0 Ta–O (2.08 to 2.24 Å) bonds per nm², for the two new faces together.", "The slab's two sides differ, so its energy and stress are their means, and any pair of numbers is in the order of the terminations.", "The slab is bare and stoichiometric. A learned potential (PET-OMat) chose its cut and starting positions, from which r²SCAN relaxed it, with its middle held. A reconstruction may have been missed.", "The remaining notes are on the crystal's structure and ground state.", "In a wide-gap oxide of Ti, V, Nb, Ta, Mo or W, the gap in r²SCAN is typically 0 to 15% below the measured edge of absorption, by our tests.", "With spin–orbit coupling a gap in r²SCAN is usually too narrow, so it needn't be nearer the real one than the gap without."], "structure": {"cell": {"a": 5.8, "c": 11.849}, "sites": [["Ba", "1a", 0, 0, 0], ["Ba", "2d", "1/3", "2/3", 0.2114], ["Ba", "2d", "1/3", "2/3", 0.5679], ["Ta", "2c", 0, 0, 0.3137], ["Ta", "2d", "1/3", "2/3", 0.8962], ["O", "3e", 0.5, 0, 0], ["O", "6i", 0.1633, 0.8367, 0.3859], ["O", "6i", 0.1689, 0.8311, 0.8093]], "relaxed_in": "r²SCAN", "starting_structure": "a measured one from the Crystallography Open Database", "slab": {"atoms": 120, "thickness_A": 23.1, "surface_cell": {"a": 5.8, "b": 13.19, "gamma": 102.7}}}, "values": {"mean_surface_energy_J_per_m2": 1.0, "ionisation_energy_eV": [4.27, 4.9], "electron_affinity_eV": [0.65, 1.28], "ionisation_energy_hse06_eV": [4.93, 5.55], "electron_affinity_hse06_eV": [0.38, 1.0], "filled_surface_states_above_valence_top_eV": 0.56, "mean_tensile_surface_stress_averaged_over_directions_N_per_m": 1.4, "outer_atoms_move_out_from_slab_middle_A": [{"Ba": -0.16, "O": -0.18}, {"Ba": -0.11}]}, "ground_state": {"method": "r²SCAN", "program": "dft", "energy_above_hull_meV_per_atom": 0, "magnetic_order": "none"}, "notes_on_the_results": {"notes": ["The values leave out spin–orbit coupling, which takes the crystal's gap from 3.62 to 3.51 eV, and can move both band edges.", "Another cut of this face gives 1.06 J/m², as the mean of its two sides."]}, "run_times": {"this_property": ["The learned potential PET-OMat, first guess at the structure, which DFT may not use (24 atoms): 11 s on 4 vCPUs (AMD EPYC).", "The learned potential PET-OMat, screening and relaxations of candidate slabs, 3 runs (at most 128 atoms): from 86 s (1 face) to 6.7 min (13 faces) on 16 vCPUs, summing to 10 min.", "r²SCAN relaxation in a fixed cell (24 atoms, 9 k-points, cell with vacuum, 5 steps): 45 s on 4 vCPUs (AMD EPYC).", "r²SCAN relaxation in a fixed cell, 7 runs (cell with vacuum): from 45 s (48 atoms, 9 k-points, 5 steps) to 26 min (120 atoms, 9 k-points, 8 steps) on 16 vCPUs (AMD EPYC), summing to 77 min.", "r²SCAN single point, 6 runs: from 8 s (24 atoms, 9 k-points, cell with vacuum) to 37 s (48 atoms, 16 k-points, cell with vacuum) on 4 vCPUs (AMD EPYC), summing to 1.8 min.", "r²SCAN single point, 11 runs (cell with vacuum): from 25 s (72 atoms, 3 k-points) to 4.4 min (120 atoms, 8 k-points) on 16 vCPUs (AMD EPYC), summing to 23 min.", "r²SCAN single point with band energies, 4 runs (cell with vacuum): from 20 s (48 atoms, 16 k-points, bands at 12 k-points) to 14 min (120 atoms, 8 k-points, bands at 18 k-points) on 16 vCPUs (AMD EPYC), summing to 40 min.", "r²SCAN single point with band energies (24 atoms, 36 k-points, bands at 1 k-point): 11 s on 4 vCPUs (AMD EPYC).", "HSE06 single point with band energies (24 atoms, 36 k-points, bands at 1 k-point): 46 s on 16 vCPUs (AMD EPYC).", "HSE06 single point, 4 runs (cell with vacuum): from 48 s (24 atoms, 9 k-points) to 81 min (72 atoms, 6 k-points) on 16 vCPUs (AMD EPYC), summing to 1.9 h.", "Together these used 72 vCPU-hours.", "These runs were for 4 cuts of its faces together."]}}